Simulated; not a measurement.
{"formula": "Ba2CaNbO6", "space_group": "Fm-3m", "property": "band gap", "method": {"name": "HSE06, without phonons or spin–orbit coupling", "program": "The DFT code, with its own PAW data", "known_error": "We have no test on such magnets, and in our tests on 44 magnetic insulators of 3d metals HSE06 missed the measured gap by 0.7 eV on average."}, "notes": ["The remaining notes are on the crystal's structure and ground state.", "r²SCAN can give a metal moments that are too large, or that the real one lacks, and can choose the wrong order."], "caution": "The crystal's structure or ground state is in some doubt; see the notes after the results.", "structure": {"cell": {"a": 8.511}, "sites": [["Ba", "8c", 0.25, 0.25, 0.25], ["Ca", "4a", 0, 0, 0], ["Nb", "4b", 0.5, 0.5, 0.5], ["O", "24e", 0.267, 0, 0]], "relaxed_in": "r²SCAN", "starting_structure": "a calculated one from the Materials Project"}, "values": {"band_gap_eV": 0.19, "gap_type": null, "least_direct_gap_eV": null, "sizes_of_the_largest_moments_within_atomic_spheres_μB": {"O": 0.18}}, "ground_state": {"method": "r²SCAN", "program": "dft", "energy_above_hull_meV_per_atom": 90, "band_gap_eV": 0.0, "magnetic_order": "ferromagnetic"}, "notes_on_the_results": {"notes": ["By itself the majority spin has a gap of 5.36 eV, and the minority spin one of 0.19.", "The band edges were sought over the whole zone, but the least direct gap wasn't.", "HSE06's state is the lowest that the DFT code found in a search among other orbitals, spin states and valences, in the ground state's cell and magnetic order.", "It lies 4.0 meV per atom below the state that HSE06 reaches without a search, which has no gap.", "Its electrons have less symmetry than the structure, which wasn't relaxed in that state.", "A distortion would probably widen the gap.", "The search can miss a lower state, and doesn't try orders of the charges or orbitals that need a larger cell.", "The gap is from a k-mesh of 125 points, and changes by under 1% on one of 343.", "The remaining notes are on the crystal's structure and ground state.", "The crystal's carriers and moments are those of holes in its anions' p bands. A functional without exact exchange spreads such holes too far, and so can a hybrid on the same symmetric structure. A real crystal would probably trap them, on single anions or in bonds between two, and not be a magnetic metal."]}, "run_times": {"this_property": ["HSE06 single point (10 atoms, 5×5×5 k-mesh, spin-polarised): 25 s on 16 vCPUs (Intel Xeon).", "HSE06 search for a lower state of the electrons (10 atoms, 5×5×5 k-mesh, spin-polarised): 14 min on 16 vCPUs (Intel Xeon).", "HSE06 single point with a search for the band edges (10 atoms, 5×5×5 k-mesh, spin-polarised): 44 s on 16 vCPUs (Intel Xeon).", "HSE06 single point with a search for the band edges, on a denser k-mesh (10 atoms, 7×7×7 k-mesh, spin-polarised): 94 s on 16 vCPUs (Intel Xeon).", "Together these used 4.5 vCPU-hours."]}}